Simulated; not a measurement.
{"series": "Loss of SH from MMe(SH) as a radical, in the gas", "what_changes": "the central atom, M", "about": "These values are gathered from the members' own records, and the series may have further members that aren't given here. A pair of members is compared in the methods that have both. The methods disagree on it if two put it in opposite orders, each by more than any stated margin, and it's otherwise too close to tell if one is within that margin. Signs are counted likewise. A percentage is null where the mean size is within the margin. Agreement between methods doesn't show that they're right.", "quantities": [{"quantity": "the reaction's enthalpy at 298 K, in kJ/mol", "methods_and_checks": ["Single points, in Gaussian bases, on PBE0-D3(BJ) structures, with shared vibrational and spin–orbit terms. CCSD(T) is in a triple-zeta basis, with MP2's correction to quadruple zeta. A member may never have been made. The check that follows covers only the members that are marked as within it. On 36 measured main-group bond enthalpies (nearly all to H, halogens or alkyls, and none of them to Ga or In), ωB97M-V is off by a mean of 10 kJ/mol (3.1%), and passes the marks that were set beforehand."], "members": [{"member": "ZnMe(SH)", "ωB97M-V": 363.3, "PBE0-D3(BJ)": 355.8, "r²SCAN-D4": 356.0, "ωB97M(2)": 365.7, "CCSD(T)": 368.5}, {"member": "SeMe(SH)", "ωB97M-V": 234.5, "PBE0-D3(BJ)": 241.4, "r²SCAN-D4": 235.8, "ωB97M(2)": 240.0, "CCSD(T)": 232.6}, {"member": "TeMe(SH)", "note": "TeMe has a degenerate ground state, whose spin–orbit lowering (about 22 kJ/mol to first order) is treated only roughly, and may be missed in part or wholly. Every method shares that error.", "ωB97M-V": 215.6, "PBE0-D3(BJ)": 223.0, "r²SCAN-D4": 216.4, "ωB97M(2)": 220.9, "CCSD(T)": 214.5}], "agreement": {"margin": 4.0, "all methods": {"on_each_member's_sign": {"agree": 3, "disagree": 0}, "on_each_pair's_order": {"agree": 3, "disagree": 0}}, "PBE0-D3(BJ) against ωB97M-V": {"on_each_member's_sign": {"agree": 3, "disagree": 0}, "on_each_pair's_order": {"agree": 3, "disagree": 0}, "mean_difference": 2.27, "mean_absolute_difference_as_percent_of_the_mean_size": 2.7, "mean_absolute_difference_in_changes_between_members_as_percent_of_their_mean_size": 10.1}, "r²SCAN-D4 against ωB97M-V": {"on_each_member's_sign": {"agree": 3, "disagree": 0}, "on_each_pair's_order": {"agree": 3, "disagree": 0}, "mean_difference": -1.73, "mean_absolute_difference_as_percent_of_the_mean_size": 1.2, "mean_absolute_difference_in_changes_between_members_as_percent_of_their_mean_size": 5.8}, "ωB97M(2) against ωB97M-V": {"on_each_member's_sign": {"agree": 3, "disagree": 0}, "on_each_pair's_order": {"agree": 3, "disagree": 0}, "mean_difference": 4.4, "mean_absolute_difference_as_percent_of_the_mean_size": 1.6, "mean_absolute_difference_in_changes_between_members_as_percent_of_their_mean_size": 2.1}, "CCSD(T) against ωB97M-V": {"on_each_member's_sign": {"agree": 3, "disagree": 0}, "on_each_pair's_order": {"agree": 3, "disagree": 0}, "mean_difference": 0.733, "mean_absolute_difference_as_percent_of_the_mean_size": 1.0, "mean_absolute_difference_in_changes_between_members_as_percent_of_their_mean_size": 4.8}}}, {"quantity": "the length of the bond that breaks, in Å", "methods_and_checks": ["Relaxed in PBE0-D3(BJ), in the DFT code. On 33 measured gas-phase bond lengths, PBE0-D3(BJ) is off by a mean of 0.009 Å (0.5%), and passes the marks that were set beforehand."], "members": [{"member": "ZnMe(SH)", "PBE0-D3(BJ)": 2.159}, {"member": "SeMe(SH)", "PBE0-D3(BJ)": 2.184}, {"member": "TeMe(SH)", "PBE0-D3(BJ)": 2.377}]}]}